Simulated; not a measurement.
{"fragment": "CH3C", "formula": "C2H3", "face": "CoAl(110)", "about": "Part of a network of reactions for the thermal atomic layer deposition of CoAl on itself. The slab was cut from the crystal at rev-vdW-DF2's lattice (a = 2.839 Å), and is 6.2 Å thick, with its lowest 50% of atoms held and Al and Co outermost. It's the face that NiAl and RhAl have lowest in rev-vdW-DF2, and its surface energy is 5% above that of CoAl's own lowest, (210), at the middle of the film's range of chemical potentials. In rev-vdW-DF2's tests of this slab with Cl, CO and an adatom, a finer k-mesh than the energies' moved an energy of adsorption by up to 0.02 eV (0.8%), a wider cell (where the site was the same) by 0.006 eV (0.3%), and more held layers by 0.04 eV (1.9%), where the percentages are of those energies' mean size. The clean slab has no moment in rev-vdW-DF2, but r²SCAN+rVV10 has a magnetic state that is 41 meV an atom lower, which isn't used.", "method": "Plane-wave PAW DFT. rev-vdW-DF2 made the structures and vibrations, from starts that learned potentials proposed, and r²SCAN+rVV10, optB88-vdW and RPBE are single points on those structures. optB88-vdW is close kin to rev-vdW-DF2, so their agreement shows little, and RPBE has no dispersion, so it binds large fragments too weakly. A star marks what is adsorbed. Each fragment is alone in its cell on a clean face, where a film that grows is crowded and rough. Energies are electronic, with no zero-point energy unless they say so. The slab is Al32Co32, with its lowest 32 atoms held, in a cell of 0.91 nm² by 22.5 Å, with a dipole correction. Its k-mesh is 2×2 shifted for structures and 3×3 shifted for energies, which are extrapolated from a Gaussian smearing of 0.2 eV. Each energy had a search for lower electronic states. rev-vdW-DF2's also tested for a magnet, and the other methods have spin only where it found one. Free molecules and solids were relaxed in rev-vdW-DF2 too, in cells and meshes of their own, and each method has one cutoff for them and the slab. Atoms count as bonded within 1.22 times the sum of their covalent radii plus 0.1 Å, and hollows of different stacking aren't told apart. Wavenumbers are with the slab held still, so by the reduced mass the stretch of a bond to one of its atoms is too low, by up to about half where that atom is much the lighter.", "search": "The learned potential PET-MAD relaxed 40 starts, which were made by docking it at random sites. It then tried 16 changes to the lowest. Another learned potential relaxed 96 more starts. DFT relaxed 2 of the proposed structures.", "known_errors": ["Against 9 binding energies of H, O and small molecules on Ru, Rh and Ir, derived from measurements, the mean absolute error was 0.33 eV (29% of the mean size) in rev-vdW-DF2, 0.49 (43%) in r²SCAN+rVV10, 0.33 (29%) in optB88-vdW and 0.29 (25%) in RPBE. In rev-vdW-DF2, all of them were too strong. RPBE's error is mostly that of NH₃ and two alkanes, which it binds too weakly or not at all. In rev-vdW-DF2, 7 differences between them of over 0.2 eV (0.61 on average) were 25% off, and 100% had the right sign. So rev-vdW-DF2 missed our pass mark (0.2 eV and 25%, with differences under 50% off and 85% right in sign). Trends between faces are barely tested. No measured case had a halogen, a precursor or a large ligand, or was on Mo or a compound.", "A random 75 early fragments were searched again, about three times as hard and from another seed. In rev-vdW-DF2 that found a state over 0.1 eV lower (3% of a mean formation energy) in 6 of them, by at most 0.8 eV. The larger ones among them had had about 50 to 65 starts on PET-MAD, where later ones have 112."], "formation_energy_eV": {"reaction": "2 CH4(g) → CH3C* + 2.5 H2(g)", "rev-vdW-DF2": 1.17, "r²SCAN+rVV10": 1.27, "optB88-vdW": 1.23, "RPBE": 1.81, "range": "0.64 eV, 47% of their mean size (0.10 eV without RPBE)", "signs": "agree"}, "in_rev-vdW-DF2": {"bonded": "C to 2 Al and 2 Co", "bonds_to_the_slab_Å": {"C1–Co(s)": [1.83, 1.83], "C1–Al(s)": [2.41, 2.41]}, "own_bonds_Å": {"C1–C2": 1.49, "C2–H3": 1.1, "C2–H4": 1.1, "C2–H5": 1.1}, "bader_charge_e": -0.72, "bader_charges_e": {"C1": -0.82, "C2": 0.02, "H3": 0.03, "H4": 0.03, "H5": 0.03}, "work_function_eV": {"clean": 5.0, "with_it": 4.58}, "d_band_centre_of_the_bonded_atoms_when_clean_eV": -0.72, "largest_move_of_a_slab_atom_Å": 0.14, "wavenumbers_cm-1": "36 101 157 297 418 454 924 963 1116 1323 1385 1402 2903 2961 2984", "poses_and_their_eV_above_it_on_the_structures_mesh": [["C to 2 Al and 2 Co", 0.0], ["C to 2 Al and 2 Co", 0.91]], "structure_Å": "C1 0.00 0.00 1.16; C2 -0.02 0.01 2.65; H3 -0.32 -0.97 3.06; H4 0.96 0.29 3.06; H5 -0.74 0.76 3.00; Al(s) -1.72 1.21 -0.02; Al(s) 1.72 -1.22 -0.01; Co(s) 0.75 1.07 -0.12; Co(s) -0.75 -1.07 -0.12"}, "run_times": ["a search for a fragment's poses with the learned potential PET-MAD (69 atoms): 177 s on 16 vCPUs (AMD EPYC).", "relaxations with a learned potential, and not DFT (69 atoms): 11 s on one shared H100.", "rev-vdW-DF2 relaxation of a slab, 3 runs (64 to 69 atoms): 17 to 106 s each on 16 vCPUs (AMD EPYC).", "rev-vdW-DF2 single point on a slab, with a search for lower electronic states, 3 runs (64 to 69 atoms): 11 to 330 s each on 16 vCPUs (AMD EPYC).", "r²SCAN+rVV10 single point on a slab, with a search for lower electronic states, 2 runs (64 to 69 atoms): 62 to 117 s each on 16 vCPUs (AMD EPYC).", "optB88-vdW single point on a slab, with a search for lower electronic states, 2 runs (64 to 69 atoms): 23 to 42 s each on 16 vCPUs (AMD EPYC).", "RPBE single point on a slab, with a search for lower electronic states, 2 runs (64 to 69 atoms): 15 to 35 s each on 16 vCPUs (AMD EPYC).", "rev-vdW-DF2 force constants of an adsorbate by finite differences in the DFT code (69 atoms): 289 s on 16 vCPUs (AMD EPYC)."]}